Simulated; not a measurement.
{"series": "Ions by the loss of iPr from MH(iPr), in the gas", "what_changes": "the central atom, M", "about": "These values are gathered from the members' own records, and the series may have further members that aren't given here. A pair of members is compared in the methods that have both. The methods disagree on it if two put it in opposite orders, each by more than any stated margin, and it's otherwise too close to tell if one is within that margin. Signs are counted likewise. A percentage is null where the mean size is within the margin. Agreement between methods doesn't show that they're right.", "quantities": [{"quantity": "the threshold at 0 K of dissociative attachment, with the electron on what is lost, in eV", "methods_and_checks": ["A threshold is the least energy that an electron has to bring for the parts at rest, with no barrier or resonance calculated, and a negative one means that the step gives out energy. Single points in PySCF, in a triple-zeta basis with diffuse functions (quadruple zeta for CCSD(T)), on ωB97X-D3(BJ) structures, with a shared spin–orbit shift and, unless the value is vertical, zero-point energy. A member may never have been made. Each ion has the lowest form that any start reached. Other isomers weren't searched for, and may lie lower. Thresholds of attachment aren't checked against measurements."], "members": [{"member": "e⁻ + MgH(iPr) → MgH + iPr⁻", "ωB97M-V": 2.51, "PBE0-D3(BJ)": 2.37, "r²SCAN-D4": 2.24, "B2GP-PLYP-D3(BJ)": 2.47, "CCSD(T)": 2.45}, {"member": "e⁻ + ZnH(iPr) → ZnH + iPr⁻", "ωB97M-V": 2.93, "PBE0-D3(BJ)": 2.89, "r²SCAN-D4": 2.81, "B2GP-PLYP-D3(BJ)": 2.97, "CCSD(T)": 3.08}, {"member": "e⁻ + AlH(iPr) → AlH + iPr⁻", "ωB97M-V": 1.67, "PBE0-D3(BJ)": 1.99, "r²SCAN-D4": 2.03, "B2GP-PLYP-D3(BJ)": 1.88, "CCSD(T)": 1.72}, {"member": "e⁻ + PH(iPr) → PH + iPr⁻", "ωB97M-V": 2.98, "PBE0-D3(BJ)": 3.0, "r²SCAN-D4": 2.87, "B2GP-PLYP-D3(BJ)": 2.94, "CCSD(T)": 2.87}, {"member": "e⁻ + AsH(iPr) → AsH + iPr⁻", "ωB97M-V": 2.58, "PBE0-D3(BJ)": 2.65, "r²SCAN-D4": 2.54, "B2GP-PLYP-D3(BJ)": 2.61, "CCSD(T)": 2.49}, {"member": "e⁻ + SeH(iPr) → SeH + iPr⁻", "ωB97M-V": 2.81, "PBE0-D3(BJ)": 2.9, "r²SCAN-D4": 2.78, "B2GP-PLYP-D3(BJ)": 2.87, "CCSD(T)": 2.81}, {"member": "e⁻ + TeH(iPr) → TeH + iPr⁻", "ωB97M-V": 2.3, "PBE0-D3(BJ)": 2.4, "r²SCAN-D4": 2.25, "B2GP-PLYP-D3(BJ)": 2.37, "CCSD(T)": 2.29}], "agreement": {"margin": 0.05, "all methods": {"on_each_member's_sign": {"agree": 7, "disagree": 0}, "on_each_pair's_order": {"agree": 17, "disagree": 1, "too_close_to_tell": 3}}, "PBE0-D3(BJ) against ωB97M-V": {"on_each_member's_sign": {"agree": 7, "disagree": 0}, "on_each_pair's_order": {"agree": 18, "disagree": 0, "too_close_to_tell": 3}, "mean_difference": 0.06, "mean_absolute_difference_as_percent_of_the_mean_size": 4.4, "mean_absolute_difference_in_changes_between_members_as_percent_of_their_mean_size": 31.5}, "r²SCAN-D4 against ωB97M-V": {"on_each_member's_sign": {"agree": 7, "disagree": 0}, "on_each_pair's_order": {"agree": 18, "disagree": 0, "too_close_to_tell": 3}, "mean_difference": -0.0371, "mean_absolute_difference_as_percent_of_the_mean_size": 5.5, "mean_absolute_difference_in_changes_between_members_as_percent_of_their_mean_size": 39.0}, "B2GP-PLYP-D3(BJ) against ωB97M-V": {"on_each_member's_sign": {"agree": 7, "disagree": 0}, "on_each_pair's_order": {"agree": 20, "disagree": 0, "too_close_to_tell": 1}, "mean_difference": 0.0471, "mean_absolute_difference_as_percent_of_the_mean_size": 2.8, "mean_absolute_difference_in_changes_between_members_as_percent_of_their_mean_size": 18.2}, "CCSD(T) against ωB97M-V": {"on_each_member's_sign": {"agree": 7, "disagree": 0}, "on_each_pair's_order": {"agree": 19, "disagree": 0, "too_close_to_tell": 2}, "mean_difference": -0.01, "mean_absolute_difference_as_percent_of_the_mean_size": 2.6, "mean_absolute_difference_in_changes_between_members_as_percent_of_their_mean_size": 20.4}}}, {"quantity": "the threshold at 0 K of dissociative ionisation, in eV", "methods_and_checks": ["A threshold is the least energy that an electron has to bring for the parts at rest, with no barrier or resonance calculated, and a negative one means that the step gives out energy. Single points in PySCF, in a triple-zeta basis with diffuse functions (quadruple zeta for CCSD(T)), on ωB97X-D3(BJ) structures, with a shared spin–orbit shift and, unless the value is vertical, zero-point energy. A member may never have been made. Each ion has the lowest form that any start reached. Other isomers weren't searched for, and may lie lower. The check that follows covers only the members that are marked as within it. On 16 measured thresholds of dissociative ionisation (of halomethanes, three hydrides and three carbonyls), ωB97M-V is off by a mean of 0.25 eV (2.1%), which passes the limit of 3% that was set beforehand, as do its trends."], "members": [{"member": "e⁻ + MgH(iPr) → MgH⁺ + iPr + 2 e⁻", "ωB97M-V": 9.07, "PBE0-D3(BJ)": 9.03, "r²SCAN-D4": 8.91, "B2GP-PLYP-D3(BJ)": 9.09, "CCSD(T)": 9.15}, {"member": "e⁻ + ZnH(iPr) → ZnH⁺ + iPr + 2 e⁻", "ωB97M-V": 10.46, "PBE0-D3(BJ)": 10.41, "r²SCAN-D4": 10.49, "B2GP-PLYP-D3(BJ)": 10.49, "CCSD(T)": 10.67}, {"member": "e⁻ + AlH(iPr) → AlH⁺ + iPr + 2 e⁻", "ωB97M-V": 9.58, "PBE0-D3(BJ)": 9.71, "r²SCAN-D4": 9.62, "B2GP-PLYP-D3(BJ)": 9.63, "CCSD(T)": 9.78}, {"member": "e⁻ + PH(iPr) → PH⁺ + iPr + 2 e⁻", "ωB97M-V": 12.65, "PBE0-D3(BJ)": 12.85, "r²SCAN-D4": 12.84, "B2GP-PLYP-D3(BJ)": 12.66, "CCSD(T)": 12.77}, {"member": "e⁻ + AsH(iPr) → AsH⁺ + iPr + 2 e⁻", "ωB97M-V": 11.72, "PBE0-D3(BJ)": 11.88, "r²SCAN-D4": 11.91, "B2GP-PLYP-D3(BJ)": 11.75, "CCSD(T)": 11.81}, {"member": "e⁻ + SeH(iPr) → SeH⁺ + iPr + 2 e⁻", "ωB97M-V": 12.29, "PBE0-D3(BJ)": 12.28, "r²SCAN-D4": 12.17, "B2GP-PLYP-D3(BJ)": 12.24, "CCSD(T)": 12.34}, {"member": "e⁻ + TeH(iPr) → TeH⁺ + iPr + 2 e⁻", "ωB97M-V": 11.07, "PBE0-D3(BJ)": 11.05, "r²SCAN-D4": 10.88, "B2GP-PLYP-D3(BJ)": 11.01, "CCSD(T)": 11.06}], "agreement": {"margin": 0.05, "all methods": {"on_each_member's_sign": {"agree": 7, "disagree": 0}, "on_each_pair's_order": {"agree": 21, "disagree": 0}}, "PBE0-D3(BJ) against ωB97M-V": {"on_each_member's_sign": {"agree": 7, "disagree": 0}, "on_each_pair's_order": {"agree": 21, "disagree": 0}, "mean_difference": 0.0529, "mean_absolute_difference_as_percent_of_the_mean_size": 0.8, "mean_absolute_difference_in_changes_between_members_as_percent_of_their_mean_size": 7.5}, "r²SCAN-D4 against ωB97M-V": {"on_each_member's_sign": {"agree": 7, "disagree": 0}, "on_each_pair's_order": {"agree": 21, "disagree": 0}, "mean_difference": -0.00286, "mean_absolute_difference_as_percent_of_the_mean_size": 1.2, "mean_absolute_difference_in_changes_between_members_as_percent_of_their_mean_size": 11.5}, "B2GP-PLYP-D3(BJ) against ωB97M-V": {"on_each_member's_sign": {"agree": 7, "disagree": 0}, "on_each_pair's_order": {"agree": 21, "disagree": 0}, "mean_difference": 0.00429, "mean_absolute_difference_as_percent_of_the_mean_size": 0.3, "mean_absolute_difference_in_changes_between_members_as_percent_of_their_mean_size": 2.9}, "CCSD(T) against ωB97M-V": {"on_each_member's_sign": {"agree": 7, "disagree": 0}, "on_each_pair's_order": {"agree": 21, "disagree": 0}, "mean_difference": 0.106, "mean_absolute_difference_as_percent_of_the_mean_size": 1.0, "mean_absolute_difference_in_changes_between_members_as_percent_of_their_mean_size": 5.7}}}, {"quantity": "the threshold at 0 K of dissociative attachment, with the electron on what remains, in eV", "methods_and_checks": ["A threshold is the least energy that an electron has to bring for the parts at rest, with no barrier or resonance calculated, and a negative one means that the step gives out energy. Single points in PySCF, in a triple-zeta basis with diffuse functions (quadruple zeta for CCSD(T)), on ωB97X-D3(BJ) structures, with a shared spin–orbit shift and, unless the value is vertical, zero-point energy. A member may never have been made. Each ion has the lowest form that any start reached. Other isomers weren't searched for, and may lie lower. Thresholds of attachment aren't checked against measurements."], "members": [{"member": "e⁻ + MgH(iPr) → MgH⁻ + iPr", "ωB97M-V": 1.38, "PBE0-D3(BJ)": 1.18, "r²SCAN-D4": 1.11, "B2GP-PLYP-D3(BJ)": 1.42, "CCSD(T)": 1.36}, {"member": "e⁻ + ZnH(iPr) → ZnH⁻ + iPr", "ωB97M-V": 1.81, "PBE0-D3(BJ)": 1.72, "r²SCAN-D4": 1.65, "B2GP-PLYP-D3(BJ)": 1.9, "CCSD(T)": 2.0}, {"member": "e⁻ + AlH(iPr) → AlH⁻ + iPr", "ωB97M-V": 1.33, "PBE0-D3(BJ)": 1.25, "r²SCAN-D4": 1.18, "B2GP-PLYP-D3(BJ)": 1.41, "CCSD(T)": 1.29}, {"member": "e⁻ + PH(iPr) → PH⁻ + iPr", "ωB97M-V": 1.66, "PBE0-D3(BJ)": 1.64, "r²SCAN-D4": 1.47, "B2GP-PLYP-D3(BJ)": 1.7, "CCSD(T)": 1.67}, {"member": "e⁻ + AsH(iPr) → AsH⁻ + iPr", "ωB97M-V": 1.24, "PBE0-D3(BJ)": 1.22, "r²SCAN-D4": 1.06, "B2GP-PLYP-D3(BJ)": 1.29, "CCSD(T)": 1.24}, {"member": "e⁻ + SeH(iPr) → SeH⁻ + iPr", "ωB97M-V": 0.44, "PBE0-D3(BJ)": 0.41, "r²SCAN-D4": 0.24, "B2GP-PLYP-D3(BJ)": 0.46, "CCSD(T)": 0.46}, {"member": "e⁻ + TeH(iPr) → TeH⁻ + iPr", "ωB97M-V": 0.03, "PBE0-D3(BJ)": 0.01, "r²SCAN-D4": -0.16, "B2GP-PLYP-D3(BJ)": 0.09, "CCSD(T)": 0.06}], "agreement": {"margin": 0.05, "all methods": {"on_each_member's_sign": {"agree": 6, "disagree": 1}, "on_each_pair's_order": {"agree": 18, "disagree": 1, "too_close_to_tell": 2}}, "PBE0-D3(BJ) against ωB97M-V": {"on_each_member's_sign": {"agree": 6, "disagree": 0, "too_close_to_tell": 1}, "on_each_pair's_order": {"agree": 18, "disagree": 0, "too_close_to_tell": 3}, "mean_difference": -0.0657, "mean_absolute_difference_as_percent_of_the_mean_size": 5.8, "mean_absolute_difference_in_changes_between_members_as_percent_of_their_mean_size": 9.3}, "r²SCAN-D4 against ωB97M-V": {"on_each_member's_sign": {"agree": 6, "disagree": 0, "too_close_to_tell": 1}, "on_each_pair's_order": {"agree": 19, "disagree": 0, "too_close_to_tell": 2}, "mean_difference": -0.191, "mean_absolute_difference_as_percent_of_the_mean_size": 17.0, "mean_absolute_difference_in_changes_between_members_as_percent_of_their_mean_size": 5.7}, "B2GP-PLYP-D3(BJ) against ωB97M-V": {"on_each_member's_sign": {"agree": 6, "disagree": 0, "too_close_to_tell": 1}, "on_each_pair's_order": {"agree": 20, "disagree": 0, "too_close_to_tell": 1}, "mean_difference": 0.0543, "mean_absolute_difference_as_percent_of_the_mean_size": 4.8, "mean_absolute_difference_in_changes_between_members_as_percent_of_their_mean_size": 3.9}, "CCSD(T) against ωB97M-V": {"on_each_member's_sign": {"agree": 6, "disagree": 0, "too_close_to_tell": 1}, "on_each_pair's_order": {"agree": 19, "disagree": 0, "too_close_to_tell": 2}, "mean_difference": 0.0271, "mean_absolute_difference_as_percent_of_the_mean_size": 3.9, "mean_absolute_difference_in_changes_between_members_as_percent_of_their_mean_size": 10.2}}}]}